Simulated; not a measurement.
{"formula": "Sr2EuTeO6", "space_group": "P2_1/c", "property": "relaxed structure and formation energy", "method": {"name": "r²SCAN", "program": "dft", "known_error": "On oxides and halides in our tests, it missed measured formation enthalpies by 0.07 eV per atom and volumes by 1% on average. Its competing phases and elements may have used any of our builds. Put on one zero, their energies agreed within 0.13 meV per atom in nine of ten, but about one magnetic run in fifty ended in another state."}, "notes": ["A learned potential took the relaxation's first steps, and DFT finished it. No distortion of lower symmetry was looked for, except any that an order of spins or orbitals brings, so the crystal may be unstable against one.", "The values with spin–orbit coupling rest on a further run, with no atom moved and the spins started along c. All the others leave it out.", "The hull is built from a list of measured and predicted phases of these elements, in the same method. Most of those were relaxed by a learned potential and then loosely by DFT, which in a few left the potential's cell as it was.", "A label such as O1 counts that element's sites, in the structure's order.", "Our list of phases has no other structure of this formula, so none was compared.", "r²SCAN can make the volume of a compound of divalent Eu 5% too small.", "r²SCAN can choose the wrong magnetic order in a metal."], "caution": "Some of these results are doubtful; see the notes after them.", "structure": {"cell": {"a": 5.876, "b": 6.031, "c": 10.217, "beta": 124.85}, "sites": [["Sr", "4e", 0.2609, 0.0453, 0.7487], ["Eu", "2a", 0, 0, 0], ["Te", "2d", 0.5, 0, 0.5], ["O", "4e", 0.1835, 0.0372, 0.2771], ["O", "4e", 0.2757, 0.6832, 0.0441], ["O", "4e", 0.3793, 0.2335, 0.0563]], "relaxed_in": "r²SCAN", "before_relaxation": {"source": "a guess, made by putting other elements into another crystal's structure, and relaxing or resizing it with learned potentials", "space_group": "P2_1/c", "cell": {"a": 5.889, "b": 6.011, "c": 10.218, "beta": 124.9}, "sites": [["Sr", "4e", 0.2598, 0.0432, 0.7492], ["Eu", "2a", 0, 0, 0], ["Te", "2d", 0.5, 0, 0.5], ["O", "4e", 0.1867, 0.0332, 0.2769], ["O", "4e", 0.2766, 0.6837, 0.0437], ["O", "4e", 0.375, 0.2337, 0.0529]]}}, "values": {"formation_energy_eV_per_atom": -2.543, "energy_above_hull_meV_per_atom": 62, "cohesive_energy_eV_per_atom": 5.05, "band_gap_eV": 0.0, "states_at_fermi_level_per_eV_per_atom": null, "unenhanced_sommerfeld_coefficient_mJ_per_K2_per_mol_of_atoms": null, "density_g_per_cm3": 6.16, "volume_Å3_per_atom": 14.85, "magnetic_order": "ferromagnetic", "kind_of_order_is_decided_in_this_method": false, "net_moment_μB_per_formula_unit": 7.0, "formation_energy_with_spin_orbit_eV_per_atom": -2.538, "band_gap_with_spin_orbit_eV": 0.0, "states_at_fermi_level_with_spin_orbit_per_eV_per_atom": null, "dimensions_of_bonding": 3, "is_polar": false, "nearest_neighbours_Å": {"Te–O": 1.96, "Eu–O": 2.38, "Sr–O": 2.52}, "neighbours": {"Sr": "8 O at 2.52 to 3.02 Å [1 more O at 3.46 Å]", "Eu": "6 O (2 at 2.38, 2 at 2.40 and 2 at 2.41 Å) [EuO₆ octahedron, angles 86 to 94°]", "Te": "6 O (4 at 1.96 and 2 at 1.97 Å) [TeO₆ octahedron]", "O1": "1 Te at 1.96 Å, 1 Eu at 2.40 Å and 2 Sr at 2.52 and 2.60 Å", "O2": "1 Te at 1.96 Å, 1 Eu at 2.38 Å and 3 Sr (1 at 2.55, 1 at 2.83 and 1 at 2.97 Å)", "O3": "1 Te at 1.97 Å, 1 Eu at 2.41 Å and 3 Sr (1 at 2.54, 1 at 2.77 and 1 at 3.02 Å)"}, "shortest_distances_of_other_pairs_Å": {"Sr–Eu": 3.45}, "lowest_mixture_of_other_formulas": [{"formula": "Sr3TeO6", "space_group": "P-1", "share_of_atoms": 0.667, "formation_energy_eV_per_atom": -2.558, "structure_is_from": "the Materials Project"}, {"formula": "Eu6TeO12", "space_group": "R-3", "share_of_atoms": 0.317, "formation_energy_eV_per_atom": -2.841, "structure_is_by_analogy": true}, {"formula": "Te", "share_of_atoms": 0.017}], "energy_above_that_mixture_meV_per_atom": 62}, "notes_on_the_results": {"notes": ["Through its 8 O, Sr shares faces with 1 Eu and 1 Te, edges with 4 Sr, 2 Eu and 2 Te, and corners with 6 Sr, 1 Eu and 1 Te. Through its 6 O, Eu shares faces with 2 Sr, edges with 4 Sr, and corners with 2 Sr and 6 Te. Through its 6 O, Te shares faces with 2 Sr, edges with 4 Sr, and corners with 2 Sr and 6 Eu.", "The formation energy is relative to fcc Sr (ferromagnetic in r²SCAN, unlike the real metal; the moments lower that metal by about 8 meV per Sr atom), distorted bcc Eu (antiferromagnetic in r²SCAN), trigonal Te and O₂ molecules.", "The relaxed crystal is itself among the listed phases, one built by analogy with a form of Sr₂CaTeO₆.", "The magnetic order is undecided, since the lowest states are too close to rank with confidence.", "Any gap is under 0.05 eV, as the valence and conduction bands touch or nearly do. r²SCAN puts europium's filled 4f states too high, which often closes a gap, and then makes its magnetic order unreliable. In that functional the crystal's electrons nearly fill whole bands, so the real one may well be a semiconductor.", "With spin–orbit coupling it has no gap, as the valence and conduction bands, of both spins together, overlap by at least 0.03 eV. Without it there is none, as they overlap by at least 0.02 eV. The two overlaps come from different k-points, so a change in them needn't all be the coupling's.", "No value is given for the states at the Fermi level or the Sommerfeld coefficient, since the states vary too steeply with energy there for an average to describe them."]}, "run_times": {"relaxation_and_ground_state": ["The learned potential PET-OMat, first guess at the structure, which DFT may not use (20 atoms): 8 s on 4 vCPUs (Intel Xeon).", "r²SCAN single point (20 atoms, 36 k-points, spin-polarised): 51 s on 4 vCPUs (Intel Xeon).", "r²SCAN single point, 13 runs (spin-polarised): from 12 s (20 atoms, 72 k-points, light settings) to 2.4 min (40 atoms, 144 k-points) on 16 vCPUs (Intel Xeon), summing to 9.6 min.", "r²SCAN relaxation (20 atoms, 140 k-points, spin-polarised, 5 steps): 31 s on 16 vCPUs (Intel Xeon).", "r²SCAN single point with band energies, 3 runs (20 atoms, 288 k-points, spin-polarised): from 38 s (bands at 20 k-points) to 68 s (bands at 224 k-points) on 16 vCPUs (Intel Xeon), summing to 2.7 min.", "r²SCAN single point with density of states (20 atoms, 64 k-points, 512-point k-mesh for the density of states, spin-polarised): 32 s on 16 vCPUs (Intel Xeon).", "r²SCAN+SOC single point with density of states (20 atoms, 64 k-points, 512-point k-mesh for the density of states): 2.8 min on 16 vCPUs (Intel Xeon).", "r²SCAN+SOC single point with band energies (20 atoms, 64 k-points, bands at 18 k-points): 1.7 min on 16 vCPUs (Intel Xeon).", "Together these used 4.8 vCPU-hours."]}}